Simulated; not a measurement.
{"property": "capture of carriers at a defect's level", "host": "silicon", "formula": "Si", "space_group": "Fd-3m", "defect": "an interstitial Be", "symbol": "Be_i", "level": "(+1/0)", "method": "Every value is calculated by DFT, and not measured, in our plane-wave PAW DFT code. Each is under its method's name: the screened hybrid HSE06; DD-r²SCAN, which is r²SCAN with a share of 1/ε∞ = 0.089 of unscreened exact exchange; the middle-range hybrid HISS; or plain r²SCAN, whose gap is too narrow. The cell has 216 sites, on r²SCAN's lattice, with a shifted 2×2×2 k-mesh and smooth cutoffs centred on 300 eV (HSE06, DD-r²SCAN, HISS and r²SCAN). Each charge's start came from a search of many sites, shapes and spins in r²SCAN and HSE06. HSE06 relaxed those starts. To find two states that a downhill path joins, one charge's structure is then given the other charge and relaxed. Each method relaxed both states at those spins, and followed each along the line through the minima, with closed shells kept unpolarised. Lower electronic states were searched for at both minima's structures, and not at the other points. The points take a looser SCF tolerance than the default, which moved a test's energy by under 0.2 meV. Where the carrier leaves its orbital on the defect, the difference of the two curves is extended as a straight line. Levels have Kumagai and Oba's correction (Phys. Rev. B 89, 195205), and count from that method's own band edges. Cross-sections follow Alkauskas, Yan and Van de Walle (Phys. Rev. B 90, 075202), on each method's anharmonic curves. All take HSE06's electron–phonon coupling with the bands within 26 meV of the edge, uncorrected for the cell's charge, and a point charge's Sommerfeld factor at HSE06's harmonic mean mass. That analysis is by our own code. There is no spin–orbit coupling, dispersion term, vibrational entropy or narrowing of the gap by vibrations.", "lab_check": {"result": "This kind missed most of the marks that were set before it was compared with measurements. Only its levels passed. The figures are HSE06's, mostly for Si, Ge and GaN, and no gate oxide or silicon nitride was checked.", "levels": "Passed in HSE06 and DD-r²SCAN, and missed in the other two. 55 of 57 were found, and missed by 0.13 eV on average (10% of the gap), and by up to 0.67. DD-r²SCAN's missed by 0.13, HISS's by 0.18 and r²SCAN's by 0.28. Differences within a host missed by 0.14 eV, which is 90% of their mean size, though those over 0.2 eV had the right sign in 93% of pairs. The only three in oxides (Ga₂O₃ and ZnO) were all about 0.4 eV too shallow (34 to 71% of their depth). HSE06's gaps of GaN and AlN are 8% too narrow, and the other hybrids' 5 to 16% too wide. Oxides' gaps may be further off.", "relaxation_energies": "Missed. 20 were too large by 0.17 eV on average (53% of the measured mean), as an offset and not a factor, and the other hybrids' were larger still. In GaN about 0.07 eV of that comes from how the measured ones are defined. Changes within a host were good to 28%, and those over 0.1 eV had the right sign in 96% of pairs. Ten phonon energies were 37% too low, largely as they leave out the ions beyond the cell.", "light": "Missed. All 16 energies were too low, by 0.45 eV on average (17%; DD-r²SCAN's missed by 12% and HISS's by 11%) and by up to 1.3 in ZnO, though changes over 0.2 eV within a host all had the right sign. Ten widths in GaN were within 11% on average, but their order was unreliable.", "cross_sections": "Missed badly. 30 of 44 got a value. The 16 that release under three times their relaxation energy were off by a median factor of 10, and by up to 10⁵. The other 14 were off by a median factor of about 6,000, and by up to 10¹⁰ or more, nearly all too low, as were all 7 at attractive centres.", "barriers": "Missed. The cross-sections' own had a value for only 11, which missed by 0.02 eV on average, or as much as their size. Of the 16 classical barriers on the curves, 8 were under 0.1 eV, and the rest were 0.12 to 2.3 eV. So a high barrier or a small cross-section here doesn't show that the real capture is slow."}, "known_error": "A random sample, of 69 levels of 25 defects, was repeated in HSE06 in a cell about twice as large, at one k-point. In gaps over 2 eV the levels moved by 0.3% of the gap on average, the relaxation energies by 1.5% of their mean and the barriers by 5% of theirs. In narrower gaps those were 1.3%, 7% and 27%, the last mostly in a few cases. Cross-sections typically moved under twofold, but at worst by over 10⁵ (in Ge). By the later, fuller set of those repeats, about one in nine distances between the minima, and one in seven Huang–Rhys factors, moved by 10% or more. Searching 26 crossings in all coordinates changed their barriers by about 20% of their mean, and lowered 5 by over 0.1 eV. In a small cell, VASP's HSE06 repeated 172 sums of the two relaxation energies to 0.3% of their mean in the wider gaps, and to 0.5% in the narrower. In one more it ended in another electronic state, and was 55% higher. A barrier that rests on an extended curve is rough. Searching 47 defects again, with three times the random moves, found a state that was over 0.1 eV lower at 5 of their 154 stable charges (3%), all in oxides.", "definitions": "Q is the mass-weighted distance along the straight line from the higher charge's minimum (x = 0) to the lower's (x = 1). A charge's relaxation energy is its energy at the other's structure above its own minimum. Its phonon energy is from the cell's curvature along Q about that minimum, and its Huang–Rhys factor counts the phonons in its relaxation. A barrier on the curves is the least classical energy at which the two states meet, with the carrier at its band's edge. Tunnelling or a crossing off the line can make a real activation energy far lower, and a repulsive centre's field adds to it. Marcus's is (released − λ)²/4λ, for the mean relaxation energy λ, where the two are within twofold. A capture is inverted if it releases more than the final charge's relaxation energy. Light's energies are vertical ones, between the level and that band's edge. They're given where they lie in the gap and both charges keep the carrier on the defect, and don't show that it glows. A width is at half height, for a Gaussian. It takes one vibration along the line for all those in the cell, and so is narrower than they would give wherever soft and stiff ones both take part. A cross-section is for direct capture by many phonons alone, into one final structure, and is the coefficient over √(3kT/m), with the density-of-states mass. It leaves out capture through excited or hydrogen-like states, other vibrations, Auger capture and light, so a real one can be far larger. The carrier is taken to be in its band, though many oxides trap holes by themselves. A host's atom between the sites, with an empty site beside it, has sometimes just swung aside by about 1 Å, with its bonds whole. A small v is a vacancy.", "notes_with_values_in_HSE06_unless_they_name_another_method": ["Some of these results are doubtful; see the notes after them."], "band_gap_eV": {"HSE06": 1.14, "DD-r²SCAN": 1.15, "HISS": 1.42, "r²SCAN": 0.77}, "level_above_valence_band_eV": {"HSE06": 0.91, "DD-r²SCAN": 0.92, "HISS": 1.2, "r²SCAN": 0.65}, "distance_between_the_minima_u½Å": {"HSE06": 0.79, "DD-r²SCAN": 0.77, "HISS": 0.77, "r²SCAN": 0.67}, "longest_move_of_an_atom_Å": {"HSE06": 0.04, "DD-r²SCAN": 0.04, "HISS": 0.04, "r²SCAN": 0.03}, "states": [{"charge": 1, "net_spin_μB": 1, "structure_in_HSE06": "One Be lies between the sites, with 6 Si at 2.30 Å.", "relaxation_energy_eV": {"HSE06": 0.05, "DD-r²SCAN": 0.05, "HISS": 0.05, "r²SCAN": 0.04}, "phonon_energy_meV": {"HSE06": 26, "DD-r²SCAN": 26, "HISS": 27, "r²SCAN": 26}, "Huang_Rhys_factor": {"HSE06": 1.9, "DD-r²SCAN": 1.8, "HISS": 2.0, "r²SCAN": 1.4}}, {"charge": 0, "net_spin_μB": 0, "structure_in_HSE06": "One Be lies between the sites, with 6 Si at 2.27 Å.", "relaxation_energy_eV": {"HSE06": 0.04, "DD-r²SCAN": 0.04, "HISS": 0.05, "r²SCAN": 0.03}, "phonon_energy_meV": {"HSE06": 24, "DD-r²SCAN": 24, "HISS": 25, "r²SCAN": 24}, "Huang_Rhys_factor": {"HSE06": 1.8, "DD-r²SCAN": 1.7, "HISS": 1.8, "r²SCAN": 1.3}}], "electron_capture": {"reaction": "Be_i(+1) + e⁻ → Be_i(0)", "centre": "attractive", "energy_released_eV": {"HSE06": 0.22, "DD-r²SCAN": 0.23, "HISS": 0.22, "r²SCAN": 0.12}, "barrier_rests_on_an_extended_curve_in": "HSE06, DD-r²SCAN, HISS and r²SCAN", "barrier_on_the_curves_eV": {"HSE06": "0.2 to 0.4, by where the extension begins", "DD-r²SCAN": "0.2 to 0.4, by where the extension begins", "HISS": "0.2 to 0.3, by where the extension begins", "r²SCAN": 0.08}, "Marcus's_barrier_eV": {"HSE06": 0.17, "DD-r²SCAN": 0.18, "HISS": 0.14, "r²SCAN": 0.05}, "emitted_light_eV": {"HSE06": 0.18, "DD-r²SCAN": 0.18, "HISS": 0.17, "r²SCAN": 0.09}, "its_width_at_0_K_eV": {"HSE06": 0.07, "DD-r²SCAN": 0.07, "HISS": 0.08, "r²SCAN": 0.06}, "absorbed_light_that_frees_the_carrier_eV": {"HSE06": 0.27, "DD-r²SCAN": 0.27, "HISS": 0.27, "r²SCAN": 0.16}, "doubts_on_the_cross_section": "An attractive centre often captures much faster through its hydrogen-like states.", "direct_multiphonon_cross_section_at_300_K_cm²": {"r²SCAN": 6.4e-14}, "in_HSE06": {"coupling_eV_per_u½Å": 0.043, "coupling_taken_at": "Be_i(0)", "Sommerfeld_factor_at_300_K": 7.4}}, "hole_capture": {"reaction": "Be_i(0) + h⁺ → Be_i(+1)", "centre": "neutral", "energy_released_eV": {"HSE06": 0.91, "DD-r²SCAN": 0.92, "HISS": 1.2, "r²SCAN": 0.65}, "barrier_on_the_curves_eV": {"HSE06": 1.73, "DD-r²SCAN": 1.79, "HISS": "over 2.5", "r²SCAN": 1.15}, "Marcus's_barrier_eV": {"HSE06": "over 2.5", "DD-r²SCAN": "over 2.5", "HISS": "over 2.5", "r²SCAN": "over 2.5"}, "emitted_light_eV": {"HSE06": 0.86, "DD-r²SCAN": 0.87, "HISS": 1.15, "r²SCAN": 0.62}, "its_width_at_0_K_eV": {"HSE06": 0.09, "DD-r²SCAN": 0.09, "HISS": 0.09, "r²SCAN": 0.08}, "absorbed_light_that_frees_the_carrier_eV": {"HSE06": 0.96, "DD-r²SCAN": 0.96, "HISS": 1.25, "r²SCAN": 0.69}, "doubts_on_the_cross_section": "In HSE06 the capture releases over three times its relaxation energy, where one vibration gives far too little, and other routes usually take over. The coupling along the line is very weak, as it is where symmetry forbids it, so other vibrations, or a band just past the edge, may carry the capture.", "direct_multiphonon_cross_section_at_300_K_cm²": {"HSE06": "under 1e-24", "DD-r²SCAN": "under 1e-24", "HISS": "under 1e-24", "r²SCAN": "under 1e-24"}, "in_HSE06": {"coupling_eV_per_u½Å": 0.0001, "coupling_taken_at": "Be_i(+1)", "Sommerfeld_factor_at_300_K": 1.0}}, "agreement_between_methods": {"the_level_lies": {"in the gap's upper half": "HSE06, DD-r²SCAN, HISS and r²SCAN"}, "the_electron's_capture_is": {"inverted": "HSE06, DD-r²SCAN, HISS and r²SCAN"}, "the_hole's_capture_is": {"inverted": "HSE06, DD-r²SCAN, HISS and r²SCAN"}, "range_of_λ_among_the_hybrids_as_percent_of_its_mean": 10}, "atoms_in_HSE06": {"orbital_that_takes_the_carrier": "By Löwdin's projections at x = 0.5 and one k-point, which can make like atoms differ, it has 22% on Be1 (mostly p), and 7% on the half of the atoms that is furthest from the defect.", "bonds_and_near_distances_that_change_most_Å_from_+1_to_0": ["Si6–Be1 2.299 → 2.272", "Si5–Be1 2.298 → 2.272", "Si4–Be1 2.298 → 2.272", "Si2–Be1 2.297 → 2.272", "Si3–Be1 2.297 → 2.272", "Si1–Be1 2.297 → 2.272"], "columns": "atom | place at x = 0, in Å from the defect's middle | move to x = 1, in Å | moments at x = 0 and 1, in μB", "nearest_atoms": ["Be1 | 0.00 0.00 0.00 | 0.00 0.00 0.00 | 0.21 0.00", "Si1 | 0.67 2.10 0.67 | -0.03 -0.01 -0.03 | 0.05 0.00", "Si2 | 0.67 -0.67 -2.10 | -0.03 0.03 0.01 | 0.05 0.00", "Si3 | -2.10 -0.67 0.67 | 0.01 0.03 -0.03 | 0.05 0.00", "Si4 | -0.66 0.66 2.10 | 0.03 -0.03 -0.01 | 0.05 0.00", "Si5 | 2.10 0.66 -0.66 | -0.01 -0.03 0.03 | 0.05 0.00", "Si6 | -0.66 -2.10 -0.66 | 0.03 0.01 0.03 | 0.05 0.00"]}, "curves_in_HSE06": {"columns": "x | Q in u½Å | the cell's energy in eV above its own minimum, of Be_i(+1) | of Be_i(0). Brackets mark a point that the curve leaves out, as one charge's electrons are changing their state there or before it, and a dash one that wasn't obtained.", "points": ["-7.93 | -6.23 | 2.683 | –", "-5.51 | -4.32 | 1.340 | –", "-3.51 | -2.75 | 0.590 | (0.767)", "-1.68 | -1.32 | 0.138 | 0.299", "0.00 | 0.00 | 0.000 | 0.042", "0.25 | 0.20 | 0.003 | 0.024", "0.50 | 0.39 | 0.012 | 0.011", "0.75 | 0.59 | 0.028 | 0.003", "1.00 | 0.79 | 0.050 | 0.000", "2.81 | 2.21 | 0.396 | 0.142", "4.71 | 3.70 | 1.122 | 0.605", "6.61 | 5.19 | 2.220 | 1.405", "8.59 | 6.75 | 3.747 | 2.605"]}, "host_crystal": {"primitive_cell_Å": ["0.0000 2.7221 -2.7221", "-2.7221 -2.7221 0.0000", "0.0000 2.7221 2.7221"], "supercell_matrix": [[-3, -6, -3], [-3, 0, 3], [-3, 0, -3]], "nearest_image_Å": 16.3, "means_over_directions_in_HSE06": {"optical_permittivity": 11.22, "static_permittivity": 11.2}, "masses_of_one_band_and_valley_in_HSE06": {"electron": {"density_of_states": 0.32, "harmonic_mean": 0.26}, "hole": {"density_of_states": 0.57, "harmonic_mean": 0.22}}}, "notes_on_the_results": {"notes_with_values_in_HSE06_unless_they_name_another_method": ["This Be_i(0) lies 0.08 eV above the lowest that was found at that charge, and so is metastable. The level between the two charges' lowest states is at 0.84 eV from the valence band's edge."]}, "run_times": ["HSE06 relaxation and search for lower electronic states in our DFT code, 4 runs (217 atoms): 26 to 64 s each on one H100.", "HSE06 in our DFT code: both charges' relaxations, the points of both curves, and the searches for lower electronic states (217 atoms): 291 s on one H100.", "HSE06 relaxation of the perfect supercell, and band edges in the primitive cell, in our DFT code (216 atoms): 23 s on one H200.", "HSE06 electron–phonon couplings with the band edges in our DFT code (217 atoms): 227 s on one H100.", "DD-r²SCAN in our DFT code: both charges' relaxations, the points of both curves, and the searches for lower electronic states (217 atoms): 464 s on one H100.", "DD-r²SCAN relaxation of the perfect supercell, and band edges in the primitive cell, in our DFT code (216 atoms): 19 s on one H200.", "HISS in our DFT code: both charges' relaxations, the points of both curves, and the searches for lower electronic states (217 atoms): 295 s on one H100.", "HISS relaxation of the perfect supercell, and band edges in the primitive cell, in our DFT code (216 atoms): 29 s on one H100.", "r²SCAN in our DFT code: both charges' relaxations, the points of both curves, and the searches for lower electronic states (217 atoms): 4,480 s on 32 vCPUs (AMD EPYC).", "r²SCAN relaxation of the perfect supercell, and band edges in the primitive cell, in our DFT code (216 atoms): 36 s on 32 vCPUs (AMD EPYC)."]}